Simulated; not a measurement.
{"formula": "Sr3B6O11F2", "space_group": "P2_1", "property": "band gap", "method": {"name": "HSE06, without phonons or spin–orbit coupling, but for the values that name the coupling", "program": "dft"}, "structure": {"cell": {"a": 6.386, "b": 8.251, "c": 9.391, "beta": 101.55}, "sites": [["Sr", "2a", 0.0192, 0, 0.2369], ["Sr", "2a", 0.4354, 0.6391, 0.4683], ["Sr", "2a", 0.4536, 0.1555, 0.9474], ["B", "2a", 0.0094, 0.3154, 0.4439], ["B", "2a", 0.0698, 0.6382, 0.1436], ["B", "2a", 0.1044, 0.8607, 0.9369], ["B", "2a", 0.1078, 0.0988, 0.6272], ["B", "2a", 0.27, 0.3782, 0.2101], ["B", "2a", 0.3289, 0.8543, 0.7334], ["O", "2a", 0.0135, 0.1935, 0.7277], ["O", "2a", 0.0518, 0.4772, 0.4487], ["O", "2a", 0.0779, 0.0367, 0.9571], ["O", "2a", 0.0881, 0.292, 0.1628], ["O", "2a", 0.136, 0.7843, 0.079], ["O", "2a", 0.1622, 0.2111, 0.5148], ["O", "2a", 0.1809, 0.7518, 0.6281], ["O", "2a", 0.2726, 0.5435, 0.2003], ["O", "2a", 0.2959, 0.8265, 0.8785], ["O", "2a", 0.3075, 0.0237, 0.692], ["O", "2a", 0.4518, 0.295, 0.2727], ["F", "2a", 0.3357, 0.4404, 0.9021], ["F", "2a", 0.3722, 0.9209, 0.3884]], "relaxed_in": "r²SCAN", "starting_structure": "a measured one from the Crystallography Open Database"}, "values": {"band_gap_eV": 7.24, "gap_type": "direct", "valence_top_at": "Γ", "conduction_bottom_at": "Γ", "least_direct_gap_eV": 7.24, "band_gap_with_spin_orbit_eV": 7.24}, "ground_state": {"method": "r²SCAN", "program": "dft", "energy_above_hull_meV_per_atom": 0, "band_gap_eV": 6.08, "magnetic_order": "none"}, "notes_on_the_results": {"notes": ["Spin–orbit coupling doesn't change the gap in r²SCAN on this structure, and so is taken not to change HSE06's."], "on_the_method": {"known_error": "In our tests on 19 crystals other than halides to which it gave over 6 eV, HSE06 missed the measured gap, mostly an edge of absorption, by 0.65 eV on average, and was usually too narrow."}}, "run_times": {"this_property": ["HSE06 single point (44 atoms, 12 k-points): 26 s on 16 vCPUs (AMD EPYC).", "r²SCAN+SOC single point with band energies (44 atoms, 24 k-points, with a search for the band edges over many further k-points): 3.8 min on 16 vCPUs (AMD EPYC).", "Together these used 67 vCPU-minutes.", "Of these, the runs added for a study of the band edges with spin–orbit coupling (methods run: r²SCAN+SOC) used 60 vCPU-minutes.", "A calculation may also rest on runs that weren't added for it."]}}